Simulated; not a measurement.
{"formula": "Fr2TlYbF6", "space_group": "Fm-3m", "property": "orbital make-up of the electronic states", "method": {"name": "r²SCAN, with Löwdin's projections of the states", "program": "our DFT code", "known_error": "In our tests on 61 crystals, our DFT code and VASP agreed within 0.05 eV on a centre and 1 point on a share nine times in ten, but another choice of orbitals often changes a share by 10 to 60% of itself, and typically moves a centre by 0.1 eV, or by 0.3 for an early metal's d and 0.7 for a metal's p."}, "notes": ["Our DFT code projects the states on free atoms' orbitals, made orthogonal by Löwdin's method, and our own script averages over energy, so counts and shares are approximate.", "A shell's centre is the mean energy of the middle 80% of its filled states, over all its element's atoms, and its marks are the means around their 10% and 90% points. Its count includes its share of the bonds, so a formally empty shell has one too.", "What a shell has below the lowest energy that is counted, as in the 2s bands of N, O and F, is left out, so its count can be short.", "Energies are from the valence-band top, and states are counted down to −12 eV, or −17 for Tl 6s. A shell may have gaps between its marks, so its centre is a mean and needn't be a level. Weight in a distant band can pull a mark far out, and the centre too.", "The shares of the highest filled and the lowest empty state are means over any states that are degenerate with them. Those within 0.3 eV can differ, since a flatter band nearby can outweigh that state.", "The rest of the states lies in shells that aren't named, such as most elements' outer s, or in no orbital, as between the atoms. Most metals' empty p shells aren't projected on, so their neighbours' counts and shares take in part of that weight.", "The d shell of Yb is wide enough to take in part of the neighbours' states, so its weight in the filled states can be too high.", "These states are calculated without spin–orbit coupling, which would split Tl 6p and Yb 4f.", "The remaining notes are on the crystal's structure and ground state.", "Nearly all the compounds of Fr from which the hull is built are copies of like elements' compounds, so a missing competing phase is likelier than usual.", "r²SCAN binds trivalent Yb too weakly, by about 0.6 eV for each Yb atom beyond its usual error, and divalent YbCl₂ by 0.4, in our tests against measurement. It also puts Yb's filled 4f levels too high, which narrows the gap of a compound of divalent Yb or closes it.", "Beside the open 4f shell of trivalent Ce, Eu or Yb, the gap in r²SCAN usually opens at the 4f levels, and was 4 to 8 times too narrow in our tests on five oxides.", "With spin–orbit coupling a gap in r²SCAN is usually too narrow, so it needn't be nearer the real one than the gap without.", "r²SCAN can choose the wrong magnetic order, or give one to a crystal that really has none."], "caution": "The crystal's structure or ground state is in some doubt; see the notes after the results.", "structure": {"cell": {"a": 9.637}, "sites": [["Fr", "8c", 0.25, 0.25, 0.25], ["Tl", "4a", 0, 0, 0], ["Yb", "4b", 0.5, 0.5, 0.5], ["F", "24e", 0.2781, 0, 0]], "relaxed_in": "r²SCAN", "starting_structure": "a guess, made by putting other elements into another crystal's structure, with its cell estimated from like compounds, by learned potentials and a fit to DFT's volumes"}, "values": {"filled_shells": {"Tl 6s": {"electrons_per_atom": 1.8, "centre_eV": -2.48, "lower_mark_eV": -5.2, "upper_mark_eV": -0.5}, "Tl 6p": {"electrons_per_atom": 0.5, "centre_eV": -4.22, "lower_mark_eV": -6.1, "upper_mark_eV": -2.9}, "Yb 5d": {"electrons_per_atom": 1.1, "centre_eV": -3.9, "lower_mark_eV": -6.1, "upper_mark_eV": -2.6}, "Yb 4f": {"electrons_per_atom": 13.0, "centre_eV": -1.25, "lower_mark_eV": -2.6, "upper_mark_eV": -0.2}, "F 2p": {"electrons_per_atom": 5.7, "centre_eV": -3.14, "lower_mark_eV": -4.2, "upper_mark_eV": -2.3}}, "shares_within_0.3_eV_of_the_valence_band_top_percent": {"Yb 4f": 88, "F 2p": 9, "Tl 6s": 2, "the rest": 1}, "shares_within_0.3_eV_of_the_conduction_band_bottom_percent": {"Yb 4f": 94, "F 2p": 5, "the rest": 1}, "shares_of_the_highest_filled_state_percent": {"Yb 4f": 61, "F 2p": 23, "Tl 6s": 15, "the rest": 2}, "shares_of_the_lowest_empty_state_percent": {"Yb 4f": 95, "F 2p": 4, "the rest": 1}, "other_spins_edge_below_the_valence_band_top_eV": 0.33, "other_spins_edge_above_the_conduction_band_bottom_eV": 3.87, "top_and_bottom_have_opposite_spins": false}, "ground_state": {"method": "r²SCAN", "program": "our DFT code", "energy_above_hull_meV_per_atom": 0, "magnetic_order": "ferromagnetic", "kind_of_order_is_decided_in_this_method": false}, "notes_on_the_results": {"notes": ["The remaining notes are on the crystal's structure and ground state.", "The magnetic order is undecided, since the lowest states are too close to rank with confidence.", "A distortion to a lower symmetry shifts atoms by up to 0.02 Å, which is averaged out in the structure that is given."]}, "run_times": {"this_property": ["Our DFT code, r²SCAN single point with density of states (10 atoms, 5×5×5 k-mesh, 12×12×12 k-mesh for the density of states, spin-polarised): 27 s on 16 vCPUs (AMD EPYC)."]}}